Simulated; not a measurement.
{"formula": "Sr2ZrWO6", "space_group": "P-1", "property": "orbital make-up of the electronic states", "method": {"name": "r²SCAN+U (U = 3 eV on W), with Löwdin's projections of the states", "program": "our DFT code", "known_error": "In our tests on eleven compounds of Cr to Ni, VASP's U, which acts on other orbitals than our DFT code's, gave the d states 1 to 9 points more of the valence edge, in one made the lowest empty state another band's, and moved the d states' centre up by up to 0.4 eV and the anion's p down by up to 0.6 in the five where those were compared, while another choice of orbitals often changes a share by 10 to 60% of itself."}, "notes": ["Our DFT code projects the states on free atoms' orbitals, made orthogonal by Löwdin's method, and our own script averages over energy, so counts and shares are approximate.", "A shell's centre is the mean energy of the middle 80% of its filled states, over all its element's atoms, and its marks are the means around their 10% and 90% points. Its count includes its share of the bonds, so a formally empty shell has one too.", "What a shell has below the lowest energy that is counted, as in the 2s bands of N, O and F, is left out, so its count can be short.", "Energies are from the valence-band top, and states are counted down to −12 eV. A shell may have gaps between its marks, so its centre is a mean and needn't be a level. Weight in a distant band can pull a mark far out, and the centre too.", "The U lowers the filled states of the shell that it acts on and raises the empty ones, so these figures depend on its size.", "The shares of the highest filled and the lowest empty state are means over any states that are degenerate with them. Those within 0.3 eV can differ, since a flatter band nearby can outweigh that state.", "The rest of the states lies in shells that aren't named, such as most elements' outer s, or in no orbital, as between the atoms. Most metals' empty p shells aren't projected on, so their neighbours' counts and shares take in part of that weight.", "The empty d shell of Sr is projected on for the shares, and not for the counts.", "The d shell of Sr is wide enough to take in part of the neighbours' states, so its weight in the filled states can be too high.", "These states are calculated without spin–orbit coupling, which would split W 5d.", "The remaining notes are on the crystal's structure and ground state.", "The gap in r²SCAN+U may be too narrow, but a U on Mo or W can also open a gap in a crystal that is really a metal.", "The magnetic orders were compared without spin–orbit coupling, which is strong on W, and can change which is lowest.", "r²SCAN+U can choose the wrong magnetic order, or give one to a crystal that really has none."], "caution": "The crystal's structure or ground state is in some doubt; see the notes after the results.", "structure": {"cell": {"a": 5.68, "b": 5.681, "c": 5.748, "alpha": 119.2, "beta": 119.33, "gamma": 89.87}, "sites": [["Sr", "2i", 0.246, 0.7433, 0.4983], ["Zr", "1a", 0, 0, 0], ["W", "1e", 0.5, 0.5, 0], ["O", "2i", 0.2035, 0.304, 0.9978], ["O", "2i", 0.2258, 0.2708, 0.4983], ["O", "2i", 0.3234, 0.8132, 0.0381]], "relaxed_in": "r²SCAN+U (U = 3 eV on W)", "starting_structure": "a calculated one from the Alexandria database"}, "values": {"filled_shells": {"Zr 4d": {"electrons_per_atom": 1.9, "centre_eV": -5.13, "lower_mark_eV": -6.6, "upper_mark_eV": -2.5}, "W 5d": {"electrons_per_atom": 3.6, "centre_eV": -4.16, "lower_mark_eV": -6.5, "upper_mark_eV": -0.1}, "O 2p": {"electrons_per_atom": 5.1, "centre_eV": -4.25, "lower_mark_eV": -6.2, "upper_mark_eV": -2.8}}, "shares_within_0.3_eV_of_the_valence_band_top_percent": {"W 5d": 55, "O 2p": 34, "Zr 4d": 5, "Sr 4d": 3, "the rest": 2}, "shares_within_0.3_eV_of_the_conduction_band_bottom_percent": {"W 5d": 62, "Zr 4d": 27, "O 2p": 6, "Sr 4d": 3, "the rest": 1}, "shares_of_the_highest_filled_state_percent": {"W 5d": 56, "O 2p": 36, "Sr 4d": 5, "the rest": 2}, "shares_of_the_lowest_empty_state_percent": {"W 5d": 63, "Zr 4d": 31, "Sr 4d": 4, "O 2p": 3, "the rest": 1}}, "ground_state": {"method": "r²SCAN+U", "program": "our DFT code", "energy_above_hull_meV_per_atom": 48, "magnetic_order": "antiferromagnetic"}, "notes_on_the_results": {"notes": ["The remaining notes are on the crystal's structure and ground state.", "The lowest calculated mixture of competing phases rests on the fitted energy of W, with which that metal's compounds are usually off by 0.1 eV for each of its atoms, and seldom by over 0.3. Alloys and other metal-rich compounds of W are left out in r²SCAN+U, and one of them might lower the mixture.", "The electrons with a U may settle in several states, and this is the lowest that a search found in this cell."]}, "run_times": {"this_property": ["Our DFT code, r²SCAN+U single point with density of states, 2 runs (20 atoms, 75 k-points, 700-point k-mesh for the density of states, spin-polarised): 2.1 to 2.2 min each on 16 vCPUs (AMD EPYC).", "Of these, the runs added for the analysis of the shells (methods run: r²SCAN+U) used 35 vCPU-minutes.", "Of these, the runs added for the analysis of the band edges (methods run: r²SCAN+U) used 34 vCPU-minutes.", "A calculation may also rest on runs that weren't added for it."]}}